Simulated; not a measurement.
{"formula": "SnO2", "space_group": "Pa-3", "property": "point defect", "of": {"defect": "interstitial Sn"}, "method": {"name": "HSE06 supercell at one k-point, with the atoms held where r²SCAN left them after a search in PBEsol, and corrected for its size", "program": "VASP 6.6.1, with our DFT code for the band gap and the permittivities, and pydefect 0.10.1 for the correction"}, "notes": ["VASP then ran HSE06 on four of the defect's structures and on the perfect cell, with the atoms held. Those are the states that were stable in r²SCAN or might become so, and the hybrid hasn't tested any other charge. The valence-band top is the perfect cell's highest level, moved by r²SCAN's step from its k-point to the true top, and the gap of 2.6 eV is HSE06's by our DFT code. These values leave out spin–orbit coupling, which hardly changes the ground state's gap.", "Each charge's spin was chosen at a k-point that splits degenerate levels, and in PBEsol unless another came close there, so a higher one may be the true one. Only the nearest neighbours are listed, so longer bonds may be left out.", "The remaining notes are on the crystal's structure and ground state.", "The gap of an oxide of Zn, Cd, In or tetravalent Sn in r²SCAN is often half the real one."], "caution": "Some of these results are doubtful; see the notes after them.", "structure": {"cell": {"a": 5.101}, "sites": [["Sn", "4a", 0, 0, 0], ["O", "8c", 0.3397, 0.3397, 0.3397]], "relaxed_in": "r²SCAN", "starting_structure": "a calculated one from the Materials Project"}, "values": {"host_band_gap_eV": 2.57, "stable_charges": null, "transition_levels": [{"charges": "+4/+3", "above_valence_band_eV": null, "below_conduction_band_eV": null}, {"charges": "+3/+2", "above_valence_band_eV": null, "below_conduction_band_eV": null}, {"charges": "+2/+1", "above_valence_band_eV": 2.54, "below_conduction_band_eV": 0.02, "kind": "shallow donor"}, {"charges": "+1/0", "above_valence_band_eV": 2.57, "below_conduction_band_eV": 0.0, "kind": "shallow donor"}]}, "ground_state": {"method": "r²SCAN", "program": "our DFT code", "energy_above_hull_meV_per_atom": 99, "magnetic_order": "none"}, "notes_on_the_results": {"notes": ["Charges from +4 to 0 were calculated, in a supercell of 96 atoms whose images lie 10.2 Å apart. There, at one mean-value k-point, away from Γ, VASP relaxed 15 defect structures with PBEsol, and then, with r²SCAN, the best at each charge that the defect held. A relaxation stops, often at its first step in the second functional, once it is predicted to gain under 4 meV more in the first or 8 meV in the second, and that gain is counted. One that runs out of steps may have up to 50 meV left. The size correction (after Kumagai and Oba) uses a static permittivity of 21.", "The study in r²SCAN has these doubts. A separate search, for the crystal's doping limits, found this defect lower, with a formation energy at the valence-band top of −4.55 eV at a charge of +5 and −4.05 eV at +4. So which charges are stable isn't settled, nor is any level or energy that this undercuts. The hybrid ran only on its structures, so a level beside a charge of +5, +4 and +3 isn't settled here either.", "As the Fermi level rises through the gap, the defect's charge seems to go from +4 to +3, then +2, then +1, then 0. (+4/+3) isn't settled, and came out 1.31 eV above the valence-band top and 1.26 eV below the conduction-band bottom. (+3/+2) isn't settled, and came out 1.84 eV above the valence-band top and 0.73 eV below the conduction-band bottom. (+2/+1) is shallow: no deeper state of its electron was found, and a hydrogen-like model with a calculated band mass of 0.18 free-electron masses binds it by roughly 0.023 eV. (+1/0) is shallow: no deeper state of its electron was found, and a hydrogen-like model with a calculated band mass of 0.18 free-electron masses binds it by under 0.01 eV. No negative state was found to be stable in the gap.", "Counting from the valence-band top, the study from r²SCAN's energies, in the same gap, has (+4/+3) at 1.37 eV; (+3/+2) at 1.99 eV; (+2/+1) shallow, about 0.023 eV from the conduction-band bottom by a hydrogen-like model; (+1/0) shallow, under 0.01 eV from the conduction-band bottom by a hydrogen-like model. Not all of that study's levels are settled.", "At a charge of +2, it has 5 O at 1.96 to 2.29 Å, and one Sn atom has moved 1.3 Å away from it. At a charge of +3, with one unpaired electron and 41% of the atoms' spin on two Sn, it has 5 O at 1.94 to 2.21 Å, and one Sn atom has moved 1.3 Å away from it. At a charge of +4, it has 6 O at 1.93 to 2.13 Å, and one Sn atom has moved 1.4 Å away from it.", "In HSE06 some of the charge is in a band at a charge of +1, so that state is left out.", "No run was made at a negative charge, since the search stops where PBEsol shows no level of the defect's own for more electrons, so such a state isn't ruled out. No search was made for a distortion that traps its electron on the host's atoms, and one so light is taken to stay free.", "These further numbers aren't settled. A state at a charge of +1 isn't counted, since some of the charge is in a band. If it is counted, then by HSE06's own states, at +4, +3, +2 and +1, (+2/+1) lies 1.08 eV inside the conduction band. The energy of so spread an electron depends on the cell. At its one k-point, the perfect crystal's lowest empty level lies 1.03 eV above the conduction-band bottom, and the electron gains up to 0.12 eV by exchange with itself.", "A shallow level's depth isn't the hybrid's own, since the model takes its mass and permittivity from the study in r²SCAN. HSE06 often makes so wide a gap too narrow, by a few tenths of an eV or, in the widest, by over 2 eV, so levels may lie further from one edge or both than is given, and one just inside the true gap may be missed.", "The remaining notes are on the crystal's structure and ground state.", "The crystal lies 99 meV per atom above another structure of this formula, one from the Materials Project in space group P4_2/mnm."], "on_the_method": {"known_error": "This sort of defect wasn't checked systematically, but donors' levels deeper than 0.1 eV were 0.3 eV from measured ones on average, and anion vacancies' 0.5 eV."}}, "run_times": {"this_property": ["Our DFT code, r²SCAN single point (12 atoms, 5×5×5 k-mesh): 7 s on 4 vCPUs (Intel Xeon).", "Our DFT code, HSE06 single point with band energies (12 atoms, 5×5×5 k-mesh, bands at 1 k-point): 22 s on 16 vCPUs (Intel Xeon).", "Our DFT code, r²SCAN single point with band energies (12 atoms, 128 k-points, bands at 4 k-points): 6 s on 4 vCPUs (Intel Xeon).", "Our DFT code, r²SCAN DFPT Γ-point phonons, permittivity and Born charges with their ground state (12 atoms, 108 k-points, further k-points of its own for the field's response): 27 s on 16 vCPUs (AMD EPYC).", "pydefect, finite-size charge corrections, 18 runs: 2 to 3 s each on 4 vCPUs (AMD EPYC), summing to 46 s.", "Its runs, timed or not, include those on the perfect crystal, and the semilocal search for the defect's structures."]}}